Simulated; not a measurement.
{"what": "the Ta 4f XPS line, atom by atom", "series": ["the Ta 4f line in this stack, by the atom's bonds and depth, with typical atoms of the commonest and the most unlike bondings", "the Ta 4f line of Ta in each bonding at an interface, from that of the TaN electrode there, by the stack"], "stack": "amorphous SiO₂ between TaN(001) electrodes with 4.0 more O per nm²", "model": "The clean cell has 281 atoms and an area of 126 Å², with sides of 11.2 and 11.2 Å. It repeats the electrode and the oxide with no vacuum, so it's a shorted capacitor with two interfaces, whose outer planes of metal are 19.9 Å apart. The electrode is 5 atomic planes of stoichiometric rock-salt TaN(001). It has r²SCAN's lattice. The oxide has 5 O atoms beyond its formula for each interface. The learned potential PET-MAD melted the oxide and cooled it over 19 ps to its bulk's density, with springs that kept the electrode whole, the silica fully bonded and the layers from mixing. r²SCAN took the lowest of 3 such stacks, tried 28 local disturbances on it (none of the last round lowered it by over 0.06 eV), and relaxed its atoms and period. It is one model, and a real interface has many structures. A barrier comes from a straight line through the oxide's inner potentials, extended towards the metal, though in a glass they can bend. ", "method": "XPS binding energies by ΔSCF in VASP 6.6.1, with plane waves to 420 eV and PAW potentials, in the meta-GGA r²SCAN, the meta-GGA LAK and the GGA PBEsol, each self-consistent. A binding energy is the total energy with one core electron taken from one atom, less the ground state's, with the atoms held. The valence electrons relax about the hole. The hole is spherical and has no spin, and the other core electrons are frozen, so there are no multiplets, spin–orbit splittings, satellites or widths. The structures were relaxed beforehand in our DFT code's r²SCAN. The runs have the one k-point (¼, ¼, 0), 0.2 eV of Gaussian smearing and no spin. The electron goes to the Fermi level, so the cell stays neutral. The hole's periodic images are removed by this study's own model of a Gaussian charge between grounded plates, with the oxide's calculated optical permittivity. The metal's electrons screen the hole, partly on its own atom, whose gain is counted in the bands within about 1 eV of the Fermi level. Holes are made only in the metal and within about 5.5 Å of it, since in so small a cell a further one and its images can pull the oxide's conduction band down to the Fermi level. The PAW files are N, O, Si_GW and Ta_sv_GW. Where mixing didn't settle, a run went on by direct minimisation, and any error from FEXCP is that first try's.", "known_errors": "Against measurements, this study's HSE06 values (r²SCAN's at metals) were off on average by 0.32 eV (28.4%) in 55 shifts of atoms at interfaces or defects (with the right sign in 50 of the 51 of 0.3 eV or more), 0.33 eV (12.1%) in 16 shifts between layers (with the right sign in 16 of the 16 of 0.3 eV or more) and 0.42 eV (42% of a typical shift of 1 eV) in 38 lines counted from another element's or from a metal's Fermi level. Our marks are 25% with nine right signs in ten for each of the first two groups, and 0.5 eV for the third. By those, the first misses. Without GeO₂'s values, whose miss led us to change Ge's PAW file, the first group was 0.29 eV (26.6%) off, and the first misses. 49 more measured values have no calculated one. A measured peak's assignment to a bonding is itself often inferred, and some were measured on another shell, as Ga's and Ge's 3d. As a test of the frozen core, HSE06's shifts between gas molecules were set against all-electron ΔSCF in PySCF: Ta 4f was, in one shift, 0.02 eV (1%) too small. The oxide's binding energies include this model's interface dipole, and are probably too high: against 18 measurements, such stacks' barriers for electrons in our DFT code's HSE06 were 0.8 eV off on average (25%) with oxidised interfaces and 1.3 eV (42%) with stoichiometric ones, mostly too low. In r²SCAN, in two stacks on Ru, a 4 × 4 mesh of k-points lowered the metal's line by 0.12 to 0.13 eV, which can be most of a metal atom's shift, and six of the oxide's by up to 0.06 eV (6% of a shift of 1 eV). In four stacks, twice the area moved eight of the oxide's lines by −0.07 to +0.12 eV. It raised most those whose hole draws part of an electron into the oxide, as happens where the barrier is low. ", "conventions": "A shift is positive where the binding energy is higher, and counts from a layer's mean line in the clean stack: Ta 4f from that of the electrode. A mean line is that of the layer's regular inner atoms, with their mean initial state and the mean screening of up to three of them. In the oxide they are those 3 to 5.5 Å from the metal, which screens them more than it would a thick film, and so unevenly that this zero is uncertain by a few tenths of an eV. A shift's initial-state part is that of the core's Kohn–Sham level in the ground state, and its final-state part is the rest, which comes from how the hole is screened. Each binding energy is calculated as a difference from the same line in a gas. A shift uses no measured value. Bader charges are our DFT code's, in r²SCAN, without the hole. Atoms keep their numbers in the clean stack. A depth counts from the plane that divides two layers, which an interface's own atoms can lie on either side of.", "mean_lines": [{"line": "Ta 4f", "layer": "electrode", "inner_atoms": 13, "of_which_a_hole_counts_in_the_mean": 1, "shift_eV": "the zero", "Ta 4f binding energy from the Fermi level, less that of gaseous TaF₅ from the vacuum, eV": {"r²SCAN": -11.82, "LAK": -11.73, "PBEsol": -11.35}, "standard_deviation_of_their_initial_state_shifts_in_PBEsol_eV": 0.19}], "atoms_with_a_hole": [{"atom": "Ta58", "place": "4.4 Å into the electrode from the electrode's outer plane at interface 1", "bonds_angstrom": {"N80": 2.14, "N28": 2.195, "N55": 2.211, "N56": 2.235, "N53": 2.244, "N68": 2.256}, "bader_charge": 1.86, "Ta 4f shift, eV": {"r²SCAN": 0.01, "LAK": 0.03, "PBEsol": -0.01}, "parts_of_PBEsol's_shift_eV": {"initial_state": -0.01, "final_state": 0.0}, "Ta 4f binding energy from the Fermi level, less that of gaseous TaF₅ from the vacuum, eV": {"r²SCAN": -11.81, "LAK": -11.71, "PBEsol": -11.36}}, {"atom": "Ta104", "place": "2.3 Å into the electrode from the electrode's outer plane at interface 1", "bonds_angstrom": {"N127": 2.149, "N85": 2.201, "N99": 2.207, "N103": 2.222, "N75": 2.222, "N98": 2.226, "Ta78": 2.728}, "bader_charge": 1.84, "Ta 4f shift, eV": {"r²SCAN": -0.21, "LAK": -0.22, "PBEsol": -0.21}, "parts_of_PBEsol's_shift_eV": {"initial_state": -0.24, "final_state": 0.03}, "Ta 4f binding energy from the Fermi level, less that of gaseous TaF₅ from the vacuum, eV": {"r²SCAN": -12.03, "LAK": -11.95, "PBEsol": -11.56}}, {"atom": "Ta94", "place": "1.9 Å into the electrode from the electrode's outer plane at interface 1", "bonds_angstrom": {"N82": 2.126, "N89": 2.205, "N60": 2.264, "N90": 2.269, "N83": 2.278, "N112": 2.348}, "bader_charge": 1.67, "Ta 4f shift, eV": {"r²SCAN": -0.28, "LAK": -0.29, "PBEsol": -0.25}, "parts_of_PBEsol's_shift_eV": {"initial_state": -0.31, "final_state": 0.06}, "Ta 4f binding energy from the Fermi level, less that of gaseous TaF₅ from the vacuum, eV": {"r²SCAN": -12.09, "LAK": -12.02, "PBEsol": -11.61}}, {"atom": "Ta128", "place": "in the electrode's outer plane at interface 1", "bonds_angstrom": {"N121": 2.155, "N98": 2.189, "N120": 2.205, "N108": 2.293, "N127": 2.295, "Ta100": 2.727, "Ta101": 2.732}, "bader_charge": 1.73, "Ta 4f shift, eV": {"r²SCAN": -0.19, "LAK": -0.22, "PBEsol": -0.16}, "parts_of_PBEsol's_shift_eV": {"initial_state": -0.17, "final_state": 0.01}, "Ta 4f binding energy from the Fermi level, less that of gaseous TaF₅ from the vacuum, eV": {"r²SCAN": -12.0, "LAK": -11.95, "PBEsol": -11.52}}, {"atom": "Ta116", "place": "in the electrode's outer plane at interface 1", "bonds_angstrom": {"O275": 1.973, "N112": 2.127, "N111": 2.143, "N106": 2.249, "N122": 2.322, "N82": 2.403}, "bader_charge": 2.29, "Ta 4f shift, eV": {"r²SCAN": 0.71, "LAK": 0.72, "PBEsol": 0.58}, "parts_of_PBEsol's_shift_eV": {"initial_state": 0.52, "final_state": 0.06}, "Ta 4f binding energy from the Fermi level, less that of gaseous TaF₅ from the vacuum, eV": {"r²SCAN": -11.11, "LAK": -11.01, "PBEsol": -10.77}}, {"atom": "Ta6", "place": "in the electrode's outer plane at interface 2", "bonds_angstrom": {"N28": 2.085, "N3": 2.106, "N1": 2.184, "N16": 2.211, "N4": 2.243}, "bader_charge": 1.96, "Ta 4f shift, eV": {"r²SCAN": 0.13, "LAK": 0.11, "PBEsol": 0.09}, "parts_of_PBEsol's_shift_eV": {"initial_state": 0.08, "final_state": 0.01}, "Ta 4f binding energy from the Fermi level, less that of gaseous TaF₅ from the vacuum, eV": {"r²SCAN": -11.69, "LAK": -11.62, "PBEsol": -11.26}}], "agreement_of_the_functionals_on_those_shifts": {"margin": 0.1, "all methods": {"on_each_atom's_sign": {"agree": 4, "disagree": 0, "too_close_to_tell": 2}, "on_each_pair's_order": {"agree": 11, "disagree": 0, "too_close_to_tell": 4}}, "LAK against r²SCAN": {"on_each_atom's_sign": {"agree": 5, "disagree": 0, "too_close_to_tell": 1}, "on_each_pair's_order": {"agree": 11, "disagree": 0, "too_close_to_tell": 4}, "mean_difference": -0.00667, "mean_absolute_difference_as_percent_of_the_mean_size": 6.5, "mean_absolute_difference_in_changes_between_atoms_as_percent_of_their_mean_size": 5.5}, "PBEsol against r²SCAN": {"on_each_atom's_sign": {"agree": 4, "disagree": 0, "too_close_to_tell": 2}, "on_each_pair's_order": {"agree": 11, "disagree": 0, "too_close_to_tell": 4}, "mean_difference": -0.0217, "mean_absolute_difference_as_percent_of_the_mean_size": 16.3, "mean_absolute_difference_in_changes_between_atoms_as_percent_of_their_mean_size": 16.7}}, "PBEsol's initial-state shifts of all the Ta atoms, with no hole": [{"layer": "electrode", "bonded_to": "five N", "atoms": 3, "mean_eV": 0.06, "range_eV": [0.01, 0.08]}, {"layer": "electrode", "bonded_to": "six N", "atoms": 29, "mean_eV": -0.09, "range_eV": [-0.31, 0.28]}, {"layer": "electrode", "bonded_to": "six N and one Ta", "atoms": 10, "mean_eV": -0.25, "range_eV": [-0.35, -0.16]}, {"layer": "electrode", "bonded_to": "five N and one O", "atoms": 22, "mean_eV": 0.4, "range_eV": [0.08, 0.71]}, {"layer": "electrode", "bonded_to": "five N and two Ta", "atoms": 1, "mean_eV": -0.17}], "median minutes for one hole on 32 CPUs, with each functional starting from the last one's orbitals": {"PBEsol": 12.3, "r²SCAN": 27.7, "LAK": 27.8}, "run_times": ["single points of the ground state in VASP, in PBEsol, then r²SCAN, then LAK (281 atoms): 2,411 s on 32 vCPUs (AMD EPYC).", "single points with a core hole in VASP, in PBEsol, then r²SCAN, then LAK, 6 runs (281 atoms): 2,907 to 5,883 s each on 32 vCPUs (AMD EPYC, Intel Xeon)."]}